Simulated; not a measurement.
{"formula": "NiSc7Cl12", "space_group": "R-3", "property": "orbital make-up of the electronic states", "method": {"name": "r²SCAN, with Löwdin's projections of the states", "program": "our DFT code", "known_error": "In our tests on 61 crystals, our DFT code and VASP agreed within 0.05 eV on a centre and 1 point on a share nine times in ten, but another choice of orbitals often changes a share by 10 to 60% of itself, and typically moves a centre by 0.1 eV, or by 0.3 for an early metal's d and 0.7 for a metal's p."}, "notes": ["Our DFT code projects the states on free atoms' orbitals, made orthogonal by Löwdin's method, and our own script averages over energy, so counts and shares are approximate.", "A shell's centre is the mean energy of the middle 80% of its filled states, over all its element's atoms, and its marks are the means around their 10% and 90% points. Its count includes its share of the bonds, so a formally empty shell has one too.", "Energies are from the valence-band top, and states are counted down to −12 eV, or −17 for Sc 3d and Cl 3p. A shell may have gaps between its marks, so its centre is a mean and needn't be a level. Weight in a distant band can pull a mark far out, and the centre too.", "The shares of the highest filled and the lowest empty state are means over any states that are degenerate with them. Those within 0.3 eV can differ, since a flatter band nearby can outweigh that state.", "The rest of the states lies in shells that aren't named, such as most elements' outer s, or in no orbital, as between the atoms. Most metals' empty p shells aren't projected on, so their neighbours' counts and shares take in part of that weight.", "The d shell of Sc is wide enough to take in part of the neighbours' states, so its weight in the filled states can be too high.", "The remaining notes are on the crystal's structure and ground state.", "r²SCAN can choose the wrong magnetic order, or give one to a crystal that really has none."], "caution": "The crystal's structure or ground state is in some doubt; see the notes after the results.", "values": {"filled_shells": {"Ni 3d": {"electrons_per_atom": 8.7, "centre_eV": -3.05, "lower_mark_eV": -3.1, "upper_mark_eV": -3.0}, "Sc 3d": {"electrons_per_atom": 1.7, "centre_eV": -3.01, "lower_mark_eV": -6.6, "upper_mark_eV": -0.4}, "Cl 3p": {"electrons_per_atom": 5.5, "centre_eV": -5.92, "lower_mark_eV": -7.0, "upper_mark_eV": -4.8}}, "shares_within_0.3_eV_of_the_valence_band_top_percent": {"Sc 3d": 85, "Cl 3p": 8, "Ni 3d": 2, "the rest": 5}, "shares_within_0.3_eV_of_the_conduction_band_bottom_percent": {"Sc 3d": 84, "Ni 3d": 7, "Cl 3p": 4, "the rest": 4}, "shares_of_the_highest_filled_state_percent": {"Sc 3d": 85, "Cl 3p": 8, "the rest": 6}, "shares_of_the_lowest_empty_state_percent": {"Sc 3d": 84, "Ni 3d": 7, "Cl 3p": 4, "the rest": 4}, "other_spins_edge_below_the_valence_band_top_eV": 0.44, "other_spins_edge_above_the_conduction_band_bottom_eV": 0.02, "top_and_bottom_have_opposite_spins": false}, "structure": {"cell": {"a": 13.258, "c": 9.09}, "sites": [["Ni", "3a", 0, 0, 0], ["Sc", "3b", 0, 0, 0.5], ["Sc", "18f", 0.0439, 0.1662, 0.8481], ["Cl", "18f", 0.0233, 0.5844, 0.6584], ["Cl", "18f", 0.0487, 0.1763, 0.3357]], "relaxed_in": "r²SCAN", "starting_structure": "a calculated one from the Open Quantum Materials Database"}, "ground_state": {"method": "r²SCAN", "program": "our DFT code", "energy_above_hull_meV_per_atom": 0, "magnetic_order": "ferromagnetic", "kind_of_order_is_decided_in_this_method": false}, "notes_on_the_results": {"notes": ["The remaining notes are on the crystal's structure and ground state.", "The magnetic order is undecided, since the lowest states are too close to rank with confidence. The spins lie 8.2 Å or more apart and hardly couple, so they would be paramagnetic at all but the lowest temperatures.", "Without a U, the gap in r²SCAN of a compound with moments on an open d shell can be several times too narrow."]}, "run_times": {"this_property": ["Our DFT code, r²SCAN single point with density of states (20 atoms, 4×4×4 k-mesh, 8×8×8 k-mesh for the density of states, spin-polarised): 72 s on 16 vCPUs (AMD EPYC)."]}}